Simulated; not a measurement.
{"material": "amorphous In₆₂Sn₃₈ oxide", "family": "amorphous oxide semiconductors", "design": {"base": "In", "second": "Sn", "second_percent": 38, "third": null, "third_percent": 0, "fourth": null, "fourth_percent": 0}, "nominal_atomic_percent": {"In": 23.05, "O": 62.83, "Sn": 14.13}, "method": "The learned potential PET-MAD-S 1.6 cooled 6 melts of about 100 atoms (starting temperature 3500 to 4000 K) at 78 to 240 K/ps, with its pressure corrected to DFT's, to 45% of their starting temperature, and then to 300 K in a few ps. r²SCAN+rVV10 then relaxed each glass's atoms and volume at 0 K. Springs kept the hot anions from pairing. So fast a quench leaves more disorder than a real glass has, and the composition may really crystallise or unmix. VASP then calculated the cells in r²SCAN+rVV10 at one k-point, without spin. A cell counts as relaxed if no force is over 0.15 eV/Å. A learned potential proposes how the ions follow a strain or a field, and directions in which it slides are pinned. That can leave one cell's modulus a fifth too high. The moduli are Voigt's averages, an upper bound. Neighbours are counted within 1.32 times the cation's usual distance to its three nearest anions, and their means are over the cations. The mean bond length averages each kind of bond's median. The formation energy is from the elements' crystals and molecules, whose runs had their own cutoff and k-meshes, with no correction. The electrons' responses are plain r²SCAN's. ε∞ is from our DFT code, by perturbation theory on a 3×3×3 mesh, with the cells as VASP had relaxed them. The ions' part of κ is VASP's, with Born charges from a finite field at one k-point. The spectrum is VASP's, of independent electrons on a 3×3×3 mesh, with the empty bands raised by HSE06's shift. Tauc's line is fitted where α is 30,000 to 200,000 per cm, and no gap is given where it ends well below the cells' lowest transitions. The index is at 633 nm, from our DFT code's ε∞, with that spectrum's dispersion.", "check_against_measurements": {"summary": "Against measurements on dense films and bulk glasses of oxides and oxynitrides, this method's mean error, and its root-mean-square error in a change, were: density 1% low and 5% (45 cases); Young's modulus 18% low and 21% (29 cases); index 1% high and 3% (34 cases); dielectric constant κ 3% low and 37% (76 cases); Tauc gap 13% low and 23% (31 cases, and 1 with no value). Over amorphous materials of all sorts, they were 1% high and 2% for 50 bond lengths, and 1% high and 13% for 53 coordination numbers. No formation energy or thermal conductivity was compared. Those cases had ε∞ from VASP's finite field at one k-point, so the index and κ with our DFT code's ε∞ haven't been compared with measurements.", "properties": {"density": {"bar": "met", "least_change_taken_as_resolved": "12%"}, "Young's modulus": {"bar": "missed, with an error in a change of 21% (23% among films), against a bar of 11% and 64% for predicting no change", "least_change_taken_as_resolved": "26%"}, "refractive index": {"bar": "missed, with an error in a change of 4.1% among films, against a bar of 3.5% and 19% for predicting no change", "least_change_taken_as_resolved": "7%"}, "dielectric constant κ": {"bar": "missed, with an error in a change of 37% (45% among films), against a bar of 15% and 90% for predicting no change", "least_change_taken_as_resolved": "57%"}, "mean bond length": {"bar": "missed, with an error in a change of 2.7% among films, against a bar of 2% and 22% for predicting no change", "least_change_taken_as_resolved": "4%"}, "mean coordination number": {"bar": "missed, with an error in a change of 13% (15% among films), against a bar of 10% and 69% for predicting no change", "least_change_taken_as_resolved": "17%"}}}, "density_g_per_cm3": {"mean": 6.795, "standard_error": 0.047, "cells": 6}, "youngs_modulus_gpa": {"mean": 122.098, "standard_error": 3.744, "cells": 6}, "refractive_index": {"mean": 2.182, "standard_error": 0.007, "cells": 4}, "static_dielectric_constant": {"mean": 15.604, "standard_error": 0.24, "cells": 4}, "mean_coordination": {"mean": 5.739, "standard_error": 0.013, "cells": 6}, "mean_bond_length_angstrom": {"mean": 2.124, "standard_error": 0.001, "cells": 6}, "formation_energy_ev_per_atom": {"mean": -1.78, "standard_error": 0.006, "cells": 6}, "reuss_lower_bound_on_youngs_modulus_gpa": 114.204, "neighbours": {"In": {"O": {"number": 5.696, "median_distance_angstrom": 2.159}}, "O": {"In": {"number": 2.096, "median_distance_angstrom": 2.159}, "Sn": {"number": 1.301, "median_distance_angstrom": 2.066}}, "Sn": {"O": {"number": 5.81, "median_distance_angstrom": 2.066}}}, "notes_on_the_results": {"remarks": ["1 of the 6 melts showed Bragg peaks at first, and ended amorphous only when cooled again, faster.", "HSE06's highest filled and lowest empty levels at Γ, which may be a defect's, lie 1.97, 2.00, 2.11, 2.26 eV apart in the cells. It puts the six levels on each side of the gap 1.09 eV further apart, on average, than r²SCAN does.", "No Tauc gap is given, since the fitted line ends below the cells' lowest transitions.", "The cells' own indices are 2.161, 2.192, 2.188, 2.186, and those cells' mean density is 6.819 g/cm³."]}, "run_times": ["r²SCAN response to a field in our DFT code, 4 runs (97 to 102 atoms): 27 to 32 s each on one H100."]}